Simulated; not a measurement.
{"formula": "LaCeRu2Sn2", "space_group": "Cm", "property": "plasma frequency and Fermi velocity", "method": {"name": "r²SCAN", "program": "The DFT code and BoltzTraP2 26.3.1", "known_error": "In our tests on 28 metals, its plasma frequencies missed the measured ones by 13% in the median and were mostly too high, most of all in the magnets Fe and FeSn, at 1.7 and 2.6 times the measured."}, "notes": ["BoltzTraP2 interpolated the bands from 1146 irreducible k-points. The sums over the Fermi surface are at 300 K, without spin–orbit coupling. The plasma frequency is Drude's, unscreened. All electrons are taken to have one mean free path λ, which isn't calculated. Correlations that make electrons heavier are left out.", "Where Ce's 4f states lie at the Fermi level, their correlation can make the real velocity and plasma frequency far lower.", "The remaining notes are on the crystal's structure and ground state.", "r²SCAN leaves the 4f electron of trivalent Ce at the Fermi level, which can make an insulator a metal. A partly filled 4f shell has several states in r²SCAN, and a calculation can end in one that is up to 0.1 eV per atom above the lowest."], "values": {"plasma_frequency_eV": 2.24, "rms_fermi_velocity_1e5_m_per_s": 3.12, "resistivity_times_mean_free_path_1e-16_ohm_m2": 32.1, "lowest_plasma_frequency_eV": 1.37, "highest_plasma_frequency_eV": 2.57, "resistivity_times_mean_free_path_along_best_axis_1e-16_ohm_m2": 24.6, "resistivity_times_mean_free_path_along_worst_axis_1e-16_ohm_m2": 68.8}, "structure": {"cell": {"a": 11.912, "b": 4.802, "c": 5.104, "beta": 104.23}, "sites": [["La", "2a", 0, 0, 0], ["Ce", "2a", 0.2687, 0, 0.6677], ["Ru", "2a", 0.3123, 0, 0.1185], ["Ru", "2a", 0.9328, 0, 0.4555], ["Sn", "2a", 0.5369, 0, 0.5142], ["Sn", "2a", 0.7121, 0, 0.1551]], "relaxed_in": "r²SCAN", "starting_structure": "a calculated one from the Materials Project"}, "ground_state": {"method": "r²SCAN", "program": "dft", "energy_above_hull_meV_per_atom": 0, "magnetic_order": "none"}, "notes_on_the_results": {"notes": ["The plasma frequency is 2.57 eV at 17° from the normal to the bc plane, 2.55 along b and 1.37 at 17° from c, with a root mean square of 2.24. On their own k-mesh, these sums have 0.46 states per eV and atom at the Fermi level.", "The resistivity times λ is 24.6 × 10⁻¹⁶ Ω m² along b, 26.1 at 16° from the normal to the bc plane and 68.8 at 16° from c, with a harmonic mean of 32.1."]}, "run_times": {"this_property": ["r²SCAN single point with band energies, 5 runs (6 atoms, 360 k-points): from 7 s (bands at 152 k-points) to 35 s (bands at 1,146 k-points) on 16 vCPUs, summing to 95 s.", "BoltzTraP2, band interpolation and Boltzmann transport, 3 runs (6 atoms): from 3 s (5 bands, 152 irreducible k-points) to 7 s (6 bands, 1,146 irreducible k-points) on 4 vCPUs (AMD EPYC), summing to 13 s.", "Together these used 26 vCPU-minutes."]}}